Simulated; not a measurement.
{"formula": "BaN2Br2", "space_group": "P-3m1", "property": "Bader charges", "method": {"name": "r²SCAN+rVV10, with Bader's analysis of the density", "program": "our DFT code", "known_error": "In our tests on over 100 crystals, our DFT code's and VASP's mean charges of an element differed by 0.01 e in the median, and by about 0.3 e at most, in perchlorates, where our DFT code's match a calculation with all the electrons."}, "notes": ["A Bader charge is not an oxidation state: in a salt it's usually smaller, and in an alloy it also counts how the atoms share the space.", "Our own script averages the atoms' charges, and gives any maximum of the density on a bond between two like atoms of a non-metal or metalloid to those atoms.", "The remaining notes are on the crystal's structure and ground state.", "The gap in r²SCAN+rVV10 is typically 20 to 30% too narrow, by our tests."], "values": {"mean_charges_e": {"Ba": 1.59, "N": -0.03, "Br": -0.77}, "mean_basin_volumes_Å3": {"Ba": 27.3, "N": 16.7, "Br": 42.6}}, "structure": {"cell": {"a": 5.08, "c": 7.316}, "sites": [["Ba", "1a", 0, 0, 0], ["N", "2c", 0, 0, 0.4253], ["Br", "2d", "1/3", "2/3", 0.1924]], "relaxed_in": "r²SCAN+rVV10", "starting_structure": "a calculated one from the Alexandria database"}, "ground_state": {"method": "r²SCAN+rVV10", "program": "our DFT code", "energy_above_hull_meV_per_atom": 66, "magnetic_order": "none"}, "notes_on_the_results": {"notes": ["The basins leave out 11% of the cell, where the density is under 0.001 electrons per bohr³."]}, "run_times": {"this_property": ["Our DFT code, r²SCAN+rVV10 single point with Bader charges (5 atoms, 288 k-points): 11 s on 4 vCPUs (Intel Xeon)."]}}